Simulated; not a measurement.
{"formula": "BaMg9Al3", "space_group": "C2/m", "property": "optical response and colour of a metal", "method": {"name": "r²SCAN", "program": "dft", "known_error": "In our tests on 21 metals, its reflectance near 633 nm missed the measured one by 4 percentage points in the median, but by 19 to 28 in copper, TiN and AuAl₂, and in an earlier test by 38 in VN."}, "notes": ["The spectrum is that of independent particles, without local fields or spin–orbit coupling. The free electrons' damping isn't calculated, but taken as 0.1 eV. The transitions between bands are smeared by 0.1 eV, and their lifetimes, which would smooth peaks and dips, are left out.", "A reflectance is a flat surface's at normal incidence, and the colour is that of its mirror reflection in daylight. They and ε are means over polarisations. The film is free-standing and has that mean ε, and the sunlight is AM1.5G. The sphere is far smaller than the wavelength, and a value for a range is a mean over photon energy.", "The lowest plasmon is taken as the first energy at which ε₁ rises through zero with an ε₂ under 2, or under 5 if that zero is sharp. The strongest peak of energy loss can lie far higher. Over 8 eV ε₁ often grazes zero, so the plasmon can be many eV wide, and another zero could have counted. Its energy hasn't been tested against measurement."], "values": {"unscreened_plasma_energy_of_free_electrons_eV": 4.43, "least_unscreened_plasma_energy_over_polarisations_eV": 3.57, "polarisation_of_plasmon_and_onset": "in the direction in which the crystal conducts best", "lowest_plasmon_eV": 11.14, "interband_onset_eV": null, "reflectance_percent": {"450 nm": 79, "550 nm": 78, "633 nm": 78, "650 nm": 78}, "permittivity_at_633_nm": {"ε1": -24, "ε2": 22}, "interband_ε2": {"0.5 eV": 107, "0.75 eV": 88, "1 eV": 65, "1.25 eV": 51, "1.5 eV": 42, "2 eV": 21, "3 eV": 7.0, "5 eV": 1.7}, "plasmonic_quality_−ε1/ε2_at_633_nm": 1.1, "colour_CIELAB": {"L*": 91, "a*": 0, "b*": 0, "C*": 0}, "sunlight_absorbed_by_an_opaque_piece_percent": 22, "daylight_through_a_10_nm_film_percent": 18, "width_of_hyperbolic_range_eV": 0.0, "absorption_of_a_small_sphere_in_water_um2_per_um3": {"400 to 700 nm": 9.6, "700 to 1350 nm": 2.4}, "mean_interband_ε2_from_800_to_2500_nm": 69}, "structure": {"cell": {"a": 5.788, "b": 14.413, "c": 7.766, "beta": 112.04}, "sites": [["Ba", "2a", 0, 0, 0], ["Mg", "2c", 0, 0, 0.5], ["Mg", "8j", 0.1053, 0.3876, 0.218], ["Mg", "8j", 0.1776, 0.1788, 0.3505], ["Al", "2d", 0, 0.5, 0.5], ["Al", "4e", 0.25, 0.25, 0]], "relaxed_in": "r²SCAN", "starting_structure": "a calculated one from the Alexandria database"}, "ground_state": {"method": "r²SCAN", "program": "dft", "energy_above_hull_meV_per_atom": 15, "magnetic_order": "none"}, "notes_on_the_results": {"notes": ["The free electrons' plasma energy is 4.43 eV (5.5 at 3° from a, 3.9 nearly perpendicular to the ab plane and 3.6 along b). The plasmon is given for light polarised in the direction in which the crystal conducts best. With the transitions between bands, the lowest plasmon lies at 11.14 eV, where that polarisation's ε₁ rises through zero and ε₂, with the free electrons' part, is 0.11.", "For light polarised in the direction in which the crystal conducts best, the ε₂ of the transitions between bands is already over 1 at 0.3 eV, the lowest energy that is looked at, so no onset is given. A clear window, in which it stays under 1 just above the plasmon, is looked for only where the plasmon lies under 5 eV.", "At 633 nm, depending on the polarisation, the reflectance runs from 75 to 83%, a contrast of 7 points by the unrounded values.", "The absorption of a small sphere of it in water has no strong, clear peak between 0.5 and 5 eV, but rises to 225 μm² per μm³ by 5 eV. The sphere's plasmon needs ε₁ near −3.5 and a small ε₂."]}, "run_times": {"this_property": ["r²SCAN single point with independent-particle optics (13 atoms, 240 k-points, 146 bands, k·p interpolation between the k-points): 53 s on 16 vCPUs (AMD EPYC)."]}}